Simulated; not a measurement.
{"formula": "BaIrO3", "space_group": "C2/m", "property": "a calculation that gave no result", "of": {"calculation": "a search for hops in a learned potential", "settings": {"ion": "O", "by": "interstitial"}}, "method": {"name": "a search for hops in a learned potential, for the crystal as relaxed in r²SCAN", "program": "UPET 0.3.1, and the DFT code"}, "notes": ["The remaining notes are on the crystal's structure and ground state.", "A real form can lie above another if it is made at high pressure or temperature. DFT can also misrank two forms, as r²SCAN puts rutile above anatase, and hcp Co above bcc.", "Without a U, r²SCAN can turn an insulating oxide or halide with moments into a metal.", "r²SCAN can give a metal moments that are too large, or that the real one lacks, and can choose the wrong order."], "caution": "The crystal's structure or ground state is in some doubt; see the notes after the results.", "structure": {"cell": {"a": 10.096, "b": 5.751, "c": 14.898, "beta": 103.36}, "sites": [["Ba", "4i", 0.1342, 0, 0.4265], ["Ba", "4i", 0.2709, 0, 0.7482], ["Ba", "4i", 0.3523, 0, 0.0763], ["Ir", "2a", 0, 0, 0], ["Ir", "2d", 0, 0.5, 0.5], ["Ir", "4i", 0.036, 0, 0.1742], ["Ir", "4i", 0.422, 0, 0.3257], ["O", "4i", 0.1428, 0, 0.9242], ["O", "4i", 0.2139, 0, 0.2705], ["O", "4i", 0.3856, 0, 0.5962], ["O", "8j", 0.0476, 0.2512, 0.762], ["O", "8j", 0.1024, 0.2313, 0.0938], ["O", "8j", 0.1141, 0.2602, 0.5837]], "relaxed_in": "r²SCAN", "starting_structure": "a measured one from the Crystallography Open Database"}, "ground_state": {"method": "r²SCAN", "program": "dft", "energy_above_hull_meV_per_atom": 11, "magnetic_order": "antiferromagnetic", "kind_of_order_is_decided_in_this_method": false}, "notes_on_the_results": {"notes": ["No barrier is given for interstitial O, since the search in the learned potential failed to reach the saddle of a hop that may decide the barrier. So DFT had no sound path to calculate. The search ran in the learned potential PET-OMat, in a supercell of 90 atoms that repeats every 10.0 Å, with the crystal's lattice held. The interstitial and its saddles were then relaxed again in a cell of 270 atoms (16.9 Å), whose energies are given. The interstitial can rest in several forms. Form A is spread out, with 3 O atoms off their sites in place of 2, whose sites span 2.86 Å. Form B, which is 0.04 eV higher, is a pair of O atoms 2.76 Å apart that share one O4 site. Form C, which is 0.12 eV higher, is a pair of O atoms 3.96 Å apart that share one O4 site. Form D, which is 0.20 eV higher, is at (0.66, 0.00, 0.46), with 1 Ir at 1.98 Å and 1 O at 1.47 Å. Form E, which is 0.13 eV higher, is at (0.02, 0.17, 0.27), with 1 Ir at 1.93 Å and 1 O at 1.46 Å. Form F is 0.28 eV higher, G is 0.41 eV higher and H is 0.43 eV higher. Energies are counted from the interstitial's lowest form. The interstitial's lowest hops are one from form A to form B, of 0.93 Å, with its saddle at 0.06 eV; one from form C to form E, of 0.77 Å, at 0.17 eV; one from form B to form E, in which 3 atoms move, but not in step, by 2.20, 1.05 and 0.89 Å, at 0.30 eV (0.50 in the smaller cell); one from form A to form E, in which 4 atoms move, but not in step, by 2.20, 1.42, 0.95 and 0.93 Å, at 0.35 eV; one from form B to form E, in which 3 atoms move together, by 2.20, 1.05 and 0.89 Å, at 0.43 eV. Of 80 candidate hops, 13 were followed to a saddle. As the potential relaxes them, without DFT, the hops that it followed to a saddle cross the crystal in the ab plane at 0.46 eV, which is at best an upper limit. That figure doesn't count as a value. Halfway along, and roughly relaxed by the potential in the smaller cell, one hop whose saddle wasn't reached lies at 0.23 eV (though its saddle is probably over 0.27). The search broke down there, so that is no result. Its band had its highest image at 2.13 eV when given up, which is no result either. Every barrier, place, length and energy here, but the perfect crystal's, comes from structures that the learned potential relaxed and DFT didn't. Fixed settings of the search for hops, unless a run says otherwise: BFGS relaxes the defect's forms to 0.015 eV/Å or for 150 steps, whichever comes first. Each hop is first relaxed halfway along, in up to 5 of the roomiest ways past the atoms in between. Only hops that may bear on a barrier, and a few more, get a band, by one of those ways. Another way gets one only if its middle lies below that band's top, so a lower way can be missed. A band starts with 5 to 9 images between its ends, and has springs of 1 eV/Å² and the improved tangent. FIRE moves it to 0.3 eV/Å or for 25 steps, and then, with its top image climbing and looser limits for the others, to 0.04 eV/Å or for 80 steps. A band that passes a resting place is split there. A top image that hasn't settled is then moved on its own, by BFGS. A hop is given up if its ends relax to other places, if over 0.12 eV/Å is left on its top image, or if an atom jumps over 2.2 Å between images. In a larger cell BFGS relaxes each form and saddle to 0.01 eV/Å or for 110 steps, with a saddle kept from moving along its unstable mode, or along its band if none is found. It counts as lost there if its fastest atom's distance to one of its 4 nearest neighbours changes by over 0.3 Å. Any band still running 120 minutes into the search is stopped, and so is any relaxation at 180 minutes. Fixed settings of the denser bands in PET-OMat: up to 12 hops that still have no saddle, and may decide the easiest path or the barrier that was asked for, get such bands from two starts, and keep the lower. Those have 7 to 35 images between their ends, whatever number the run has set, and springs of 5 eV/Å². FIRE moves them whole for up to 250 steps, and only then do their top images climb, by BFGS. They are given up 220 minutes into the search, and in this potential the search's other two limits on time are 180 minutes longer than usual. Within one search, any second potential only recalculates the energies, with no atom moved, and its figures aren't given here.", "The remaining notes are on the crystal's structure and ground state.", "The crystal lies 11 meV per atom above another structure of this formula, one from our own calculations in space group Pnma.", "The magnetic order is undecided, since the lowest states are too close to rank with confidence."]}, "run_times": {"this_calculation": ["The learned potential PET-OMat, relaxations and nudged elastic bands for an interstitial's hops, then single points of the smaller cell in MACE-MPA-0 (91 atoms, at least 13 paths, minima and saddles relaxed again with 271 atoms): 4.1 h on 16 vCPUs (AMD EPYC)."]}}